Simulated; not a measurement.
{"formula": "Zr4Al3C6", "space_group": "P6_3/mmc", "property": "phonon-limited electrical resistivity", "method": {"name": "An attempt at harmonic phonons and their coupling to the electrons by linear response in r²SCAN, without spin–orbit coupling", "program": "dft", "known_error": "In our tests, several metals that have been made had an imaginary phonon in PBEsol, and of the 48 that didn't, three had one in r²SCAN."}, "structure": {"cell": {"a": 3.348, "c": 33.048}, "sites": [["Zr", "4e", 0, 0, 0.1206], ["Zr", "4f", "1/3", "2/3", 0.0401], ["Al", "2c", "1/3", "2/3", 0.25], ["Al", "4f", "1/3", "2/3", 0.6893], ["C", "2a", 0, 0, 0], ["C", "2d", "1/3", "2/3", 0.75], ["C", "4f", "1/3", "2/3", 0.1684], ["C", "4f", "1/3", "2/3", 0.5832]], "relaxed_in": "r²SCAN", "starting_structure": "a calculated one from the Materials Project"}, "values": {"resistivity_300K_microohm_cm": null}, "ground_state": {"method": "r²SCAN", "program": "dft", "energy_above_hull_meV_per_atom": 0, "magnetic_order": "none"}, "notes_on_the_results": {"notes": ["No value is given. In r²SCAN it has an imaginary harmonic phonon, of 8.3i meV at q = (0.25, 0.25, 0) in the reciprocal axes of the cell that is given. The crystal may distort, or be held by its atoms' own motion, or the functional may be wrong. Over the two modes of that frequency, Al has 79% of the atoms' mean square displacement and C 21%. That displacement is 87% along c and 13% in the plane of a and b. Of the mean square motion between Al and its nearest neighbours (C), 1% is along the bonds and the rest across them."]}, "run_times": {"this_property": ["r²SCAN single point (26 atoms, 49 k-points): 8 s on 4 vCPUs (AMD EPYC).", "r²SCAN single point (26 atoms, 450 k-points): 12 s on 16 vCPUs (AMD EPYC).", "r²SCAN relaxation (26 atoms, 242 k-points, 3 steps): 14 s on 16 vCPUs (AMD EPYC).", "r²SCAN DFPT electron–phonon coupling with its ground state, Boltzmann resistivity and Eliashberg equations, stopped early after an imaginary phonon (26 atoms, 128 k-points, 16-point q-mesh): 6.2 min on 60 vCPUs (Intel Xeon).", "Together these used 6.3 vCPU-hours."]}}